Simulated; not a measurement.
{"formula": "CsNpWO6", "space_group": "Imma", "property": "electric field gradients and quadrupole couplings", "method": {"name": "r²SCAN+U (U = 1 eV on Np and 3 eV on W)", "program": "dft", "known_error": "In our tests on 74 crystals, none a known magnet or with a U, 83 quadrupole couplings lay typically 10% from the measured ones, but small ones can be far off, and in four salts with nearly degenerate d orbitals Fe's Mössbauer splittings were mostly 1.6 to 3 times too large."}, "notes": ["The gradients are for atoms at rest. Vzz is the tensor's principal value of largest size. A coupling is the size of eQVzz/h, for the isotope's tabulated quadrupole moment Q (Stone, IAEA, INDC(NDS)-0833, 2021). A site's number counts its element's sites in the structure's order.", "Spin–orbit coupling is left out, which can move the gradients at and beside Np and W. In our tests it moved some heavy elements' by next to nothing, and Bi's in Bi₂Se₃ by over half.", "We haven't compared a gradient at W with measurement, so the known error doesn't cover it.", "The gradients are those of the magnetic state, whose order, uneven filling of the orbitals or slight distortion can give a site a gradient or an asymmetry that the structure's symmetry forbids. Where it makes a site's atoms differ, the largest is given. An NQR line leaves out the hyperfine field of that order, which would split it.", "The remaining notes are on the crystal's structure and ground state.", "The ground state's moments on neptunium are the spins alone, without the orbital moments that spin–orbit coupling brings. The real moments on neptunium, and their order, may be quite different, or they may vanish.", "With spin–orbit coupling a gap in r²SCAN+U is usually too narrow, so it needn't be nearer the real one than the gap without.", "r²SCAN+U can choose the wrong magnetic order, or give one to a crystal that really has none."], "caution": "Some of these results are doubtful; see the notes after them.", "structure": {"cell": {"a": 7.411, "b": 7.822, "c": 10.844}, "sites": [["Cs", "4e", 0, 0.25, 0.6145], ["Np", "4a", 0, 0, 0], ["W", "4c", 0.25, 0.25, 0.25], ["O", "4e", 0, 0.25, 0.2968], ["O", "4e", 0, 0.25, 0.9284], ["O", "16j", 0.2027, 0.0771, 0.1303]], "relaxed_in": "r²SCAN+U (U = 1 eV on Np and 3 eV on W)", "starting_structure": "a calculated one from the Alexandria database"}, "values": {"sites": {"Cs": {"Vzz_1e21_V_per_m2": 0.6, "asymmetry": 0.78, "isotope": "133Cs", "quadrupole_coupling_size_MHz": 0.05, "highest_NQR_line_MHz": 0.01}, "Np": {"Vzz_1e21_V_per_m2": null}, "W": {"Vzz_1e21_V_per_m2": 9.85, "asymmetry": 0.08}, "O1": {"Vzz_1e21_V_per_m2": 3.95, "asymmetry": 0.03, "Vzz_axis": "along a", "isotope": "17O", "quadrupole_coupling_size_MHz": 2.45, "highest_NQR_line_MHz": 0.734}, "O2": {"Vzz_1e21_V_per_m2": 2.26, "asymmetry": 0.59, "Vzz_axis": "along b", "isotope": "17O", "quadrupole_coupling_size_MHz": 1.4, "highest_NQR_line_MHz": 0.395}, "O3": {"Vzz_1e21_V_per_m2": 2.06, "asymmetry": 0.92, "Vzz_axis": "at 24° to its shortest bond (to W)", "isotope": "17O", "quadrupole_coupling_size_MHz": 1.27, "highest_NQR_line_MHz": 0.341}}}, "ground_state": {"method": "r²SCAN+U", "program": "dft", "energy_above_hull_meV_per_atom": 42, "magnetic_order": "antiferromagnetic"}, "notes_on_the_results": {"notes": ["In 10²¹ V/m², Vzz comes out as +6.83 (asymmetry 0.36) at Np. That isn't given as a value, since the f shell may be partly filled, and this calculation can't be relied on for which of its orbitals are filled.", "By Löwdin's projections, O1's p orbital along the axis of Vzz holds 1.58 electrons, and the two across it 1.67 each on average; O2's p orbital along the axis of Vzz holds 1.50 electrons, and the two across it 1.62 each on average; O3's p orbital along the axis of Vzz holds 1.56 electrons, and the two across it 1.64 each on average. These counts move charge from anions to cations, so they compare only between sites with like neighbours, and to about 0.03 electron. In our tests an imbalance of under 0.2 electron followed the gradient poorly.", "Where the asymmetry is near 1, Vzz's sign and axis say little.", "The remaining notes are on the crystal's structure and ground state.", "The electrons with a U may settle in several states, and this is the lowest that a search found in this cell.", "The ground state's band edges weren't searched for again with spin–orbit coupling, so its gap with that may be too wide."]}, "run_times": {"this_property": ["r²SCAN+U single point with electric field gradients (36 atoms, 64 k-points, spin-polarised): 48 s on 16 vCPUs (Intel Xeon).", "r²SCAN+U single point (36 atoms, 64 k-points, spin-polarised): 85 s on 16 vCPUs (Intel Xeon).", "Together these used 35 vCPU-minutes."]}}